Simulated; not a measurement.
{"formula": "Ba3AuAl4", "space_group": "Pmmn", "property": "Mössbauer parameters", "of": {"nucleus": "197Au"}, "method": {"name": "r²SCAN", "program": "dft", "known_error": "Those of linear gold(I) were 11 to 38% too small, and those of square-planar gold(III) up to 1.9 mm/s off, most of all where the measured one is near zero."}, "notes": ["Spin–orbit coupling is left out, which can move the gradients at and beside Au. In our tests it moved some heavy elements' by next to nothing, and Bi's in Bi₂Se₃ by over half.", "The line was fitted to shifts from −1.47 to +2.45 mm/s, so one outside that range may be further off."], "values": {"sites": {"Au": {"isomer_shift_mm_per_s": null, "quadrupole_splitting_mm_per_s": -4.29, "Vzz_1e21_V_per_m2": -38.5, "asymmetry": 0.57, "Vzz_axis": "along c"}}}, "structure": {"origin_choice": 2, "cell": {"a": 6.194, "b": 12.891, "c": 6.384}, "sites": [["Ba", "2a", 0.25, 0.25, 0.0195], ["Ba", "4e", 0.25, 0.5058, 0.6892], ["Au", "2b", 0.25, 0.75, 0.8233], ["Al", "4e", 0.25, 0.6433, 0.1879], ["Al", "4f", 0.5145, 0.25, 0.5254]], "relaxed_in": "r²SCAN", "starting_structure": "a calculated one from the Alexandria database"}, "ground_state": {"method": "r²SCAN", "program": "dft", "energy_above_hull_meV_per_atom": 65, "magnetic_order": "none"}, "notes_on_the_results": {"notes": ["The parameters are for atoms at rest. Velocities are for the γ ray of 77.3 keV. The splitting has the sign of eQVzz, for the ground level's tabulated quadrupole moment Q of +547 mb (Stone, IAEA, INDC(NDS)-0833, 2021).", "At Au the isomer shift comes out as +5.58 mm/s.", "By Löwdin's projections in the DFT code, Au's d orbitals hold 9.60 electrons, and dxy + dx²−y² − (dxz + dyz)/2 − dz² is +0.06, with z along the axis of Vzz. These counts move charge from anions to cations, so they compare only between sites with like neighbours, and to about 0.03 electron. A positive imbalance makes Vzz more positive, but uneven p orbitals, which aren't counted, often outweigh it.", "The isomer shift is against a source in Pt, from the density at the nucleus by a straight line that is fitted to the measured shifts of 12 sites. It misses those by nearly a fifth of their range, so the shift isn't given as a value."]}, "run_times": {"this_property": ["r²SCAN single point with electric field gradients (16 atoms, 392 k-points): 70 s on 4 vCPUs (Intel Xeon).", "r²SCAN single point with electric field gradients on a coarser k-mesh as a check (16 atoms, 180 k-points): 83 s on 4 vCPUs (Intel Xeon).", "r²SCAN single point (16 atoms, 180 k-points): 14 s on 16 vCPUs (AMD EPYC).", "Together these used 14 vCPU-minutes."]}}